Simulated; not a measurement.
{"formula": "C12H32CuLi2O18", "space_group": "P1", "property": "effective masses", "method": {"name": "r²SCAN+rVV10 without spin–orbit coupling or phonons, as the bare bands' conductivity masses, averaged over each edge's carriers at 300 K", "program": "The DFT code and BoltzTraP2 26.3.1"}, "notes": ["A carrier's mass is the harmonic mean over directions.", "The distance to the next band is the least at one k-point, among the states within 0.1 eV of the edge.", "A density-of-states mass is that of one band with both spins which would hold as many carriers.", "The moments are held in their order, which a real crystal may have lost at 300 K. Another order, even of nearly the same energy, can halve or double a heavy mass.", "Values are capped at 50 mₑ. A heavier mass is only rough, and the interpolation's noise can make it far too light.", "Coordinates of k are in the reciprocal axes of the conventional cell.", "The remaining notes are on the crystal's structure and ground state.", "r²SCAN binds monovalent Cu in oxides too weakly against divalent Cu and the metal, by about 0.1 eV for each Cu atom in our test against measurement. So it makes Cu₂O unstable against CuO and Cu, though the real one is stable.", "Without a U, the gap in r²SCAN+rVV10 of a compound with moments on an open d shell can be several times too narrow.", "r²SCAN+rVV10 can choose the wrong magnetic order, or give one to a crystal that really has none."], "caution": "Some of these results are doubtful; see the notes after them.", "structure": {"cell": {"a": 7.592, "b": 8.759, "c": 9.479, "alpha": 66.64, "beta": 85.88, "gamma": 63.63}, "sites": [["Li", "1a", 0.0021, -0.0008, -0.0043], ["Li", "1a", 0.2893, 0.153, 0.2692], ["Cu", "1a", 0.6446, 0.075, 0.1354], ["H", "1a", 0.1354, 0.7291, 0.3239], ["H", "1a", 0.0842, 0.2616, 0.4504], ["H", "1a", 0.1653, 0.0741, 0.7646], ["H", "1a", 0.1574, 0.4436, 0.9263], ["H", "1a", 0.1439, 0.6624, 0.6637], ["H", "1a", 0.2217, 0.7618, 0.7642], ["H", "1a", 0.2875, 0.1517, 0.5517], ["H", "1a", 0.2623, 0.5803, 0.0695], ["H", "1a", 0.3445, 0.9214, 0.144], ["H", "1a", 0.3543, 0.8282, 0.0298], ["H", "1a", 0.377, 0.2054, 0.7702], ["H", "1a", 0.3966, 0.3766, 0.4547], ["H", "1a", 0.478, 0.3235, 0.3122], ["H", "1a", 0.5134, 0.0074, 0.7796], ["H", "1a", 0.517, 0.6937, 0.4181], ["H", "1a", 0.6064, 0.7225, 0.8918], ["H", "1a", 0.6505, 0.8276, 0.5441], ["H", "1a", 0.6405, 0.4554, 0.1156], ["H", "1a", 0.6618, 0.3094, 0.7326], ["H", "1a", 0.6551, 0.689, 0.1592], ["H", "1a", 0.6975, 0.423, 0.3749], ["H", "1a", 0.7136, 0.1423, 0.5186], ["H", "1a", 0.7908, 0.446, 0.8632], ["H", "1a", 0.8013, 0.8424, 0.9417], ["H", "1a", 0.8092, 0.8891, 0.7589], ["H", "1a", 0.8638, 0.4436, 0.6045], ["H", "1a", 0.8866, 0.9677, 0.5071], ["H", "1a", 0.9473, 0.5522, 0.6898], ["H", "1a", 0.9413, 0.328, 0.2267], ["H", "1a", 0.9518, 0.2262, 0.121], ["H", "1a", 0.993, 0.0639, 0.6917], ["H", "1a", 1.0335, 0.5761, 0.1936], ["C", "1a", 0.2559, 0.636, 0.7479], ["C", "1a", 0.2865, 0.4692, 0.8998], ["C", "1a", 0.3753, 0.4671, 0.0412], ["C", "1a", 0.5555, 0.5049, 0.0044], ["C", "1a", 0.5672, 0.3929, 0.7938], ["C", "1a", 0.6131, 0.7563, 0.3571], ["C", "1a", 0.6899, 0.3872, 0.9194], ["C", "1a", 0.7424, 0.7493, 0.4788], ["C", "1a", 0.7439, 0.6435, 0.2673], ["C", "1a", 0.9036, 0.5556, 0.5808], ["C", "1a", 0.9189, 0.6886, 0.2218], ["C", "1a", 1.0108, 0.6971, 0.3561], ["O", "1a", 0.0297, 0.2657, 0.1658], ["O", "1a", 0.0372, 0.0731, 0.7806], ["O", "1a", 0.07, 0.5297, 0.4927], ["O", "1a", 0.2165, 0.1613, 0.4642], ["O", "1a", 0.2654, 0.891, 0.0909], ["O", "1a", 0.3839, 0.115, 0.7314], ["O", "1a", 0.4334, 0.2935, 0.167], ["O", "1a", 0.4358, 0.317, 0.8661], ["O", "1a", 0.444, 0.5764, 0.6881], ["O", "1a", 0.4909, 0.6995, 0.9204], ["O", "1a", 0.4988, 0.9414, 0.2532], ["O", "1a", 0.5123, 0.3468, 0.4012], ["O", "1a", 0.762, 0.8254, 0.8521], ["O", "1a", 0.7977, 0.2028, 0.0253], ["O", "1a", 0.8138, 0.4465, 0.3531], ["O", "1a", 0.84, 0.0333, 0.5748], ["O", "1a", 0.864, 0.8384, 0.3975], ["O", "1a", 0.8536, 0.8617, 0.0954]], "relaxed_in": "r²SCAN+rVV10", "starting_structure": "a measured one from the Crystallography Open Database"}, "values": {"electron_mass_mₑ": 15, "electron_masses_by_direction_mₑ": {"at 4° from [1−10]": 5.5, "at 13° from [110]": 50, "at 4° from the normal to the ab plane": "over 50"}, "electron_density_of_states_mass_mₑ": 6.3, "effective_density_of_conduction_states_at_300_K_per_cm3": 3.9e+20, "conduction_bottom_at": "zone-boundary point k = (0.5, 0, 0)", "distance_to_the_next_conduction_band_of_its_spin_eV": 2.12, "distance_to_the_conduction_bottom_of_the_other_spin_eV": 2.19, "hole_mass_mₑ": 25, "hole_masses_by_direction_mₑ": {"at 23° from the normal to the ac plane": 10, "at 5° from a": 44, "at 5° from the normal to the ab plane": "over 50"}, "hole_density_of_states_mass_mₑ": 8.2, "effective_density_of_valence_states_at_300_K_per_cm3": 5.9e+20, "valence_top_at": "zone-boundary point k = (0.5, 0.5, 0.5)", "distance_to_the_next_valence_band_of_its_spin_eV": 0.68, "distance_to_the_valence_top_of_the_other_spin_eV": 0.58}, "ground_state": {"method": "r²SCAN+rVV10", "program": "dft", "energy_above_hull_meV_per_atom": 178, "magnetic_order": "ferromagnetic", "kind_of_order_is_decided_in_this_method": false}, "notes_on_the_results": {"notes": ["Electrons, whose edge lies at the zone-boundary point k = (0.5, 0, 0): 5.52 mₑ at 4° from [1−10], 49.5 at 13° from [110] and 310 at 4° from the normal to the ab plane, with a harmonic mean of 14.7. Their density-of-states mass, that of one band with both spins which would hold as many carriers as all their valleys do, is 6.25 mₑ. At the edge's own wavevector, the next band of its spin lies 2.83 eV higher. Among the states within 0.1 eV of the edge, that vertical distance falls to about 2.12 eV. The other spin's edge lies about 2.19 eV higher.", "Holes, whose edge lies at the zone-boundary point k = (0.5, 0.5, 0.5): 10.4 mₑ at 23° from the normal to the ac plane, 44.3 at 5° from a and 250 at 5° from the normal to the ab plane, with a harmonic mean of 24.5. Their density-of-states mass, that of one band with both spins which would hold as many carriers as all their valleys do, is 8.22 mₑ. At the edge's own wavevector, the next band of its spin lies 0.82 eV lower. Among the states within 0.1 eV of the edge, that vertical distance falls to about 0.68 eV. The other spin's edge lies about 0.58 eV lower.", "The gap of these bands, 1.76 eV, is well under HSE06's, 3.98, but HSE06 can overstate the gaps of such compounds, so either may be the nearer.", "The remaining notes are on the crystal's structure and ground state.", "Its volume ends 7% smaller than in the measured structure from which it began. The calculation leaves out thermal and zero-point expansion.", "The magnetic order is undecided, since the lowest states are too close to rank with confidence. The spins lie 7.6 Å or more apart and hardly couple, so they would be paramagnetic at all but the lowest temperatures.", "The gap depends on the order: in r²SCAN+rVV10 and on the same k-points, another state, with opposed spins and no net moment, has a gap that is 0.07 eV wider."], "on_the_method": {"known_error": "We have no test on magnets or on crystals of molecules or on bands as narrow as its electrons' and holes', whose masses depend strongly on the functional, and whose real carriers often hop as small polarons."}}, "run_times": {"this_property": ["r²SCAN+rVV10 single point with band energies, 4 runs (65 atoms, 80 k-points, spin-polarised): from 1.9 min (bands at 61 k-points) to 7.0 min (bands at 320 k-points) on 16 vCPUs, summing to 17 min.", "BoltzTraP2, band interpolation and Boltzmann transport (65 atoms, 2 bands, 196 irreducible k-points): 2 s on 4 vCPUs (AMD EPYC).", "Together these used 4.4 vCPU-hours."]}}